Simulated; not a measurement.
{"formula": "Rb2TlNpBr6", "space_group": "P2_1/c", "property": "magnetic ground state among collinear orders", "method": {"name": "r²SCAN+U (U = 1 eV on Np)", "program": "dft", "known_error": "Our tests don't give its error for the magnetic order of a compound of Np or Pu, and it can choose the wrong order, or give one to a crystal that really has none."}, "notes": ["The moments are spins alone, and a site's is that within a sphere whose radius is about 0.4 of its atom's shortest bond.", "The values with spin–orbit coupling rest on a further run, with no atom moved and the spins started along c. All the others leave it out. A small change in an actinide's spin doesn't show that the coupling matters little.", "The moments on neptunium are the spins alone, without the orbital moment, which opposes the spin and is usually as large or larger. The real moments on neptunium, and their order, may be quite different, or they may vanish.", "This is the lowest state found from six collinear starts.", "With spin–orbit coupling a gap in r²SCAN+U is usually too narrow, so it needn't be nearer the real one than the gap without."], "caution": "Some of these results are doubtful; see the notes after them.", "values": {"magnetic_order": "ferromagnetic", "kind_of_order_is_decided_in_this_method": false, "net_moment_μB_per_formula_unit": 4.0, "magnetisation_T": 0.12, "site_moments_μB": {"Np": 3.77}, "with_spin_orbit": {"sizes_of_spin_moments_μB": {"Np": 3.65}, "net_spin_moment_μB_per_formula_unit": 3.88}, "without_it_on_the_same_k_points": {"sizes_of_spin_moments_μB": {"Np": 3.77}, "net_spin_moment_μB_per_formula_unit": 4.0}}, "structure": {"cell": {"a": 7.926, "b": 8.705, "c": 13.756, "beta": 123.15}, "sites": [["Rb", "4e", 0.212, 0.0857, 0.7477], ["Tl", "2a", 0, 0, 0], ["Np", "2d", 0.5, 0, 0.5], ["Br", "4e", 0.1456, 0.1763, 0.4437], ["Br", "4e", 0.2696, 0.7146, 0.4344], ["Br", "4e", 0.3917, 0.0497, 0.264]], "relaxed_in": "r²SCAN+U (U = 1 eV on Np)", "starting_structure": "a calculated one from the Alexandria database"}, "ground_state": {"method": "r²SCAN+U", "program": "dft", "energy_above_hull_meV_per_atom": 22}, "notes_on_the_results": {"notes": ["The magnetic order is undecided, since the lowest states are too close to rank with confidence. One of them has opposed spins and no net moment, and the values are for another. The spins lie 7.9 Å or more apart and hardly couple, so they would be paramagnetic at all but the lowest temperatures.", "The electrons with a U may settle in several states, and this is the lowest that a search found in this cell."]}}